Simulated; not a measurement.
{"formula": "ZrTi2AuC", "space_group": "P4/mmm", "property": "optical response and colour of a metal", "method": {"name": "r²SCAN", "program": "dft", "known_error": "In our tests on 21 metals, its reflectance near 633 nm missed the measured one by 4 percentage points in the median, but by 19 to 28 in copper, TiN and AuAl₂, and in an earlier test by 38 in VN."}, "notes": ["The spectrum is that of independent particles, without local fields or spin–orbit coupling. The free electrons' damping isn't calculated, but taken as 0.1 eV. The transitions between bands are smeared by 0.1 eV, and their lifetimes, which would smooth peaks and dips, are left out.", "A reflectance is a flat surface's at normal incidence, and the colour is that of its mirror reflection in daylight. They and ε are means over polarisations. The film is free-standing and has that mean ε, and the sunlight is AM1.5G. The sphere is far smaller than the wavelength, and a value for a range is a mean over photon energy.", "r²SCAN puts the filled d bands of Au too high, so any transitions from them begin too low, in a true metal by some tenths of an eV.", "The lowest plasmon is taken as the first energy at which ε₁ rises through zero with an ε₂ under 2, or under 5 if that zero is sharp. The strongest peak of energy loss can lie far higher. Over 8 eV ε₁ often grazes zero, so the plasmon can be many eV wide, and another zero could have counted. Its energy hasn't been tested against measurement."], "values": {"unscreened_plasma_energy_of_free_electrons_eV": 2.75, "least_unscreened_plasma_energy_over_polarisations_eV": 2.66, "polarisation_of_plasmon_and_onset": "none, as they are those of the mean ε", "lowest_plasmon_eV": 14.36, "interband_onset_eV": null, "reflectance_percent": {"450 nm": 52, "550 nm": 51, "633 nm": 51, "650 nm": 50}, "permittivity_at_633_nm": {"ε1": 8.3, "ε2": 21}, "interband_ε2": {"0.5 eV": 19, "0.75 eV": 18, "1 eV": 21, "1.25 eV": 21, "1.5 eV": 24, "2 eV": 21, "3 eV": 11, "5 eV": 9.3}, "colour_CIELAB": {"L*": 77, "a*": -1, "b*": 0, "C*": 1}, "sunlight_absorbed_by_an_opaque_piece_percent": 50, "daylight_through_a_10_nm_film_percent": 21, "width_of_hyperbolic_range_eV": 0.0, "absorption_of_a_small_sphere_in_water_um2_per_um3": {"400 to 700 nm": 14, "700 to 1350 nm": 4.3}, "mean_interband_ε2_from_800_to_2500_nm": 20}, "structure": {"cell": {"a": 4.197, "c": 4.472}, "sites": [["Zr", "1a", 0, 0, 0], ["Ti", "2e", 0, 0.5, 0.5], ["Au", "1c", 0.5, 0.5, 0], ["C", "1b", 0, 0, 0.5]], "relaxed_in": "r²SCAN", "starting_structure": "a calculated one from the Alexandria database"}, "ground_state": {"method": "r²SCAN", "program": "dft", "energy_above_hull_meV_per_atom": 51, "magnetic_order": "none"}, "notes_on_the_results": {"notes": ["The free electrons' plasma energy is 2.75 eV (2.8 across c and 2.7 along c). The mean ε₁ first rises through zero at 0.54 eV, but with an ε₂ of 22 that is too damped to count as a plasmon. The lowest zero that is sharp, or has little loss, is the plasmon at 14.36 eV.", "Up to 8 eV, the mean ε₂ of the transitions between bands has local peaks of 24 at 1.5 eV and 13 at 3.8 eV. It is already over 1 at 0.3 eV, the lowest energy that is looked at, so no onset is given. A clear window, in which it stays under 1 just above the plasmon, is looked for only where the plasmon lies under 5 eV.", "At 633 nm, depending on the polarisation, it reflects 48% across c and 55% along c, a contrast of 7 points.", "The absorption of a small sphere of it in water has no strong, clear peak between 0.5 and 5 eV, but rises to 42 μm² per μm³ by 5 eV. The sphere's plasmon needs ε₁ near −3.5 and a small ε₂.", "From 3.87 eV to 4.50 eV, ε₁ is negative for one polarisation and positive for another, and that is the widest of several such stretches. But to count as hyperbolic it has to be larger in size than ε₂ in both, and no such range is 0.05 eV wide. Within that stretch it comes nearest at 4.24 eV, where ε is 3.8 + 12i across c and −2.9 + 8.9i along c."]}, "run_times": {"this_property": ["r²SCAN single point with independent-particle optics (5 atoms, 720 k-points, 180-point k-mesh for the optics, 70 bands, k·p interpolation between the k-points): 27 s on 4 vCPUs (AMD EPYC)."]}}